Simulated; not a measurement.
{"formula": "OsI2F2", "space_group": "Cmmm", "property": "relaxed structure and formation energy", "method": {"name": "r²SCAN+rVV10", "program": "dft", "known_error": "On crystals of molecules or chains in our tests, it missed measured formation enthalpies by 0.07 eV per atom and volumes by 3% on average; but in 131 F-rich crystals, r²SCAN+rVV10, mostly without a U, made every volume smaller than the measured one, by 6% on average. Its competing phases and elements may have used any of our builds. Put on one zero, their energies agreed within 0.13 meV per atom in nine of ten, but about one magnetic run in fifty ended in another state."}, "notes": ["A learned potential took the relaxation's first steps, and DFT finished it. No distortion of lower symmetry was looked for, except any that an order of spins or orbitals brings, so the crystal may be unstable against one.", "The values with spin–orbit coupling rest on a further run, with no atom moved and the spins started along c. All the others leave it out.", "The hull is built from a list of measured and predicted phases of these elements, in the same method. Most of those were relaxed by a learned potential and then loosely by DFT, which in a few left the potential's cell as it was.", "In our tests the cohesive energies of 22 transition metals missed by 0.4 eV per atom on average, and a compound carries its elements' errors in proportion.", "The formation energy is relative to hcp Os, solid I₂ and F₂ molecules.", "Our list of phases has no other structure of this formula, so none was compared.", "Its gap is called direct or indirect in the zone of the magnetic cell, which is twice as large as the crystal's primitive cell and folds its bands.", "Without a U, the gap in r²SCAN+rVV10 of a compound with moments on an open d shell can be several times too narrow.", "The magnetic orders were compared without spin–orbit coupling, which is strong on Os, and can change which is lowest.", "r²SCAN+rVV10 can choose the wrong magnetic order, or give one to a crystal that really has none."], "caution": "Some of these results are doubtful; see the notes after them.", "structure": {"cell": {"a": 7.823, "b": 7.543, "c": 3.955}, "sites": [["Os", "2a", 0, 0, 0], ["I", "4j", 0, 0.2401, 0.5], ["F", "4g", 0.2441, 0, 0]], "relaxed_in": "r²SCAN+rVV10", "before_relaxation": {"source": "a calculated one from the Open Quantum Materials Database", "space_group": "Cmmm", "cell": {"a": 7.313, "b": 7.629, "c": 3.827}, "sites": [["Os", "2a", 0, 0, 0], ["I", "4j", 0, 0.2398, 0.5], ["F", "4g", 0.2686, 0, 0]]}}, "values": {"formation_energy_eV_per_atom": -0.951, "energy_above_hull_meV_per_atom": 0, "cohesive_energy_eV_per_atom": 3.61, "band_gap_eV": 0.77, "gap_is_direct": true, "least_direct_gap_eV": 0.77, "density_g_per_cm3": 6.86, "volume_Å3_per_atom": 23.34, "magnetic_order": "antiferromagnetic", "kind_of_order_is_decided_in_this_method": true, "net_moment_μB_per_formula_unit": 0.0, "formation_energy_with_spin_orbit_eV_per_atom": -0.949, "band_gap_with_spin_orbit_eV": 0.74, "dimensions_of_bonding": 1, "is_polar": false, "nearest_neighbours_Å": {"Os–F": 1.91, "Os–I": 2.68}, "neighbours": {"Os": "2 F at 1.91 Å (180° apart) and 4 I at 2.68 Å [OsF₂I₄ octahedron, angles 85 to 95°]", "I": "2 Os at 2.68 Å (95° apart)", "F": "1 Os at 1.91 Å"}, "shortest_distances_of_other_pairs_Å": {"Os–Os": 3.95}, "lowest_mixture_of_other_formulas": [{"formula": "OsI5F6", "space_group": "C2/c", "share_of_atoms": 0.8, "formation_energy_eV_per_atom": -1.183, "structure_is_by_analogy": true}, {"formula": "Os", "share_of_atoms": 0.133}, {"formula": "I2", "share_of_atoms": 0.067}], "energy_above_that_mixture_meV_per_atom": -4}, "notes_on_the_results": {"notes": ["Through its 4 I and 2 F, Os shares edges with 2 Os.", "The strongest bonds, judged by their lengths, form chains, and the shortest contact between those is I–F at 3.43 Å.", "A non-collinear magnetic order, of which none was calculated, is likely to be lower.", "By the formula's charges, its Os has four 5d electrons, and in an octahedron spin–orbit coupling usually leaves such an ion with no moment (J = 0). So the real crystal may well have no moments on Os, and no order of them. In our tests K₂OsBr₆ and Ba₂YIrO₆ kept their moments even with the coupling, though both are really non-magnetic (Warzanowski et al., doi:10.1103/PhysRevB.108.125120, 2023; and Hammerath et al., arXiv:1707.06027, 2017)."]}, "run_times": {"relaxation_and_ground_state": ["The learned potential PET-MAD, first guess at the structure, which DFT may not use (5 atoms): 10 s on 4 vCPUs (Intel Xeon).", "r²SCAN+rVV10 single point, 10 runs: from 5 s (5 atoms, 144 k-points, light settings) to 15 s (5 atoms, 384 k-points, spin-polarised) on 4 vCPUs, summing to 90 s.", "r²SCAN+rVV10 single point, 4 runs (spin-polarised, light settings): from 4 s (10 atoms, 80 k-points) to 13 s (20 atoms, 48 k-points) on 16 vCPUs (Intel Xeon), summing to 35 s.", "r²SCAN+rVV10 relaxation, 5 runs (spin-polarised): from 6 s (5 atoms, 144 k-points, 2 steps) to 14 s (10 atoms, 72 k-points, 7 steps) on 16 vCPUs (Intel Xeon), summing to 44 s.", "r²SCAN+rVV10 single point with band energies, 3 runs (10 atoms, 150 k-points, spin-polarised): from 9 s (bands at 13 k-points) to 17 s (bands at 109 k-points) on 16 vCPUs, summing to 35 s.", "r²SCAN+rVV10 single point with band energies (10 atoms, 72 k-points, bands at 10 k-points, spin-polarised): 12 s on 4 vCPUs (Intel Xeon).", "r²SCAN+rVV10+SOC single point with band energies (10 atoms, 72 k-points, bands at 10 k-points): 19 s on 16 vCPUs (Intel Xeon).", "Together these used 43 vCPU-minutes."]}}